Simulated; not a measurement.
{"property": "capture of carriers at a defect's level", "host": "SiGe, ordered as zinc blende (the real alloy is random)", "formula": "SiGe", "space_group": "F-43m", "defect": "a vacancy of Si", "symbol": "v_Si", "level": "(-2/-3)", "series": ["Capture at the levels of v_Si in SiGe, ordered as zinc blende (the real alloy is random)", "Capture at the (-2/-3) level of v_Si in SiGe, ordered as zinc blende (the real alloy is random), alone and with a neighbouring defect", "Capture at the (-2/-3) level of defects on a site of Si in SiGe, ordered as zinc blende (the real alloy is random)", "Capture at the (-2/-3) level of a vacancy on a group-IV site, in several hosts"], "method": "Every value is calculated by DFT, and not measured, in our plane-wave PAW DFT code. Each is under its method's name: the screened hybrid HSE06; DD-r²SCAN, which is r²SCAN with a share of 1/ε∞ = 0.081 of unscreened exact exchange; the middle-range hybrid HISS; or plain r²SCAN, whose gap is too narrow. The cell has 216 sites, on r²SCAN's lattice, with a shifted 2×2×2 k-mesh and smooth cutoffs centred on 360 eV (HSE06 and HISS) and 390 eV (DD-r²SCAN and r²SCAN). The defect's runs and the band edges take large frozen cores for Ge. Each charge's start came from a search of many sites, shapes and spins in r²SCAN and HSE06, on an earlier build. HSE06 relaxed those starts. To find two states that a downhill path joins, one charge's structure is then given the other charge and relaxed. Each method relaxed both states at those spins, and followed each along the line through the minima, with closed shells kept unpolarised. Lower electronic states were searched for at both minima's structures, and not at the other points. The points take a looser SCF tolerance than the default, which moved a test's energy by under 0.2 meV. Where the carrier leaves its orbital on the defect, the difference of the two curves is extended as a straight line. Levels have Kumagai and Oba's correction (Phys. Rev. B 89, 195205), and count from that method's own band edges. Cross-sections follow Alkauskas, Yan and Van de Walle (Phys. Rev. B 90, 075202), on each method's anharmonic curves. All take HSE06's electron–phonon coupling with the bands within 26 meV of the edge, uncorrected for the cell's charge, and a point charge's Sommerfeld factor at HSE06's harmonic mean mass. That analysis is by our own code. There is no spin–orbit coupling, dispersion term, vibrational entropy or narrowing of the gap by vibrations.", "lab_check": {"result": "This kind missed most of the marks that were set before it was compared with measurements. Only its levels passed. The figures are HSE06's, mostly for Si, Ge and GaN, and no gate oxide or silicon nitride was checked.", "levels": "Passed in HSE06 and DD-r²SCAN, and missed in the other two. 55 of 57 were found, and missed by 0.13 eV on average (10% of the gap), and by up to 0.67. DD-r²SCAN's missed by 0.13, HISS's by 0.18 and r²SCAN's by 0.28. Differences within a host missed by 0.14 eV, which is 90% of their mean size, though those over 0.2 eV had the right sign in 93% of pairs. The only three in oxides (Ga₂O₃ and ZnO) were all about 0.4 eV too shallow (34 to 71% of their depth). HSE06's gaps of GaN and AlN are 8% too narrow, and the other hybrids' 5 to 16% too wide. Oxides' gaps may be further off.", "relaxation_energies": "Missed. 20 were too large by 0.17 eV on average (53% of the measured mean), as an offset and not a factor, and the other hybrids' were larger still. In GaN about 0.07 eV of that comes from how the measured ones are defined. Changes within a host were good to 28%, and those over 0.1 eV had the right sign in 96% of pairs. Ten phonon energies were 37% too low, largely as they leave out the ions beyond the cell.", "light": "Missed. All 16 energies were too low, by 0.45 eV on average (17%; DD-r²SCAN's missed by 12% and HISS's by 11%) and by up to 1.3 in ZnO, though changes over 0.2 eV within a host all had the right sign. Ten widths in GaN were within 11% on average, but their order was unreliable.", "cross_sections": "Missed badly. 30 of 44 got a value. The 16 that release under three times their relaxation energy were off by a median factor of 10, and by up to 10⁵. The other 14 were off by a median factor of about 6,000, and by up to 10¹⁰ or more, nearly all too low, as were all 7 at attractive centres.", "barriers": "Missed. The cross-sections' own had a value for only 11, which missed by 0.02 eV on average, or as much as their size. Of the 16 classical barriers on the curves, 8 were under 0.1 eV, and the rest were 0.12 to 2.3 eV. So a high barrier or a small cross-section here doesn't show that the real capture is slow."}, "known_error": "A random sample, of 69 levels of 25 defects, was repeated in HSE06 in a cell about twice as large, at one k-point. In gaps over 2 eV the levels moved by 0.3% of the gap on average, the relaxation energies by 1.5% of their mean and the barriers by 5% of theirs. In narrower gaps those were 1.3%, 7% and 27%, the last mostly in a few cases. Cross-sections typically moved under twofold, but at worst by over 10⁵ (in Ge). By the later, fuller set of those repeats, about one in nine distances between the minima, and one in seven Huang–Rhys factors, moved by 10% or more. Searching 26 crossings in all coordinates changed their barriers by about 20% of their mean, and lowered 5 by over 0.1 eV. In a small cell, VASP's HSE06 repeated 172 sums of the two relaxation energies to 0.3% of their mean in the wider gaps, and to 0.5% in the narrower. In one more it ended in another electronic state, and was 55% higher. A barrier that rests on an extended curve is rough. Searching 61 defects again, with three times the random moves, found a lower state at 7 of their 183 stable charges (4%).", "definitions": "Q is the mass-weighted distance along the straight line from the higher charge's minimum (x = 0) to the lower's (x = 1). A charge's relaxation energy is its energy at the other's structure above its own minimum. Its phonon energy is from the cell's curvature along Q about that minimum, and its Huang–Rhys factor counts the phonons in its relaxation. A barrier on the curves is the least classical energy at which the two states meet, with the carrier at its band's edge. Tunnelling or a crossing off the line can make a real activation energy far lower, and a repulsive centre's field adds to it. Marcus's is (released − λ)²/4λ, for the mean relaxation energy λ, where the two are within twofold. A capture is inverted if it releases more than the final charge's relaxation energy. Light's energies are vertical ones, between the level and that band's edge. They're given where they lie in the gap and both charges keep the carrier on the defect, and don't show that it glows. A width is at half height, for a Gaussian. It takes one vibration along the line for all those in the cell, and so is narrower than they would give wherever soft and stiff ones both take part. A cross-section is for direct capture by many phonons alone, into one final structure, and is the coefficient over √(3kT/m), with the density-of-states mass. It leaves out capture through excited or hydrogen-like states, other vibrations, Auger capture and light, so a real one can be far larger. The carrier is taken to be in its band, though many oxides trap holes by themselves. A host's atom between the sites, with an empty site beside it, has sometimes just swung aside by about 1 Å, with its bonds whole. A small v is a vacancy.", "notes_with_values_in_HSE06_unless_they_name_another_method": ["Some of these results are doubtful; see the notes after them."], "band_gap_eV": {"HSE06": 1.09, "DD-r²SCAN": 1.1, "HISS": 1.35, "r²SCAN": 0.77}, "level_above_valence_band_eV": {"HSE06": 1.06, "DD-r²SCAN": 1.08, "HISS": 1.37, "r²SCAN": 0.89}, "distance_between_the_minima_u½Å": {"HSE06": 2.44, "DD-r²SCAN": 2.34, "HISS": 3.54, "r²SCAN": 2.08}, "longest_move_of_an_atom_Å": {"HSE06": 0.13, "DD-r²SCAN": 0.12, "HISS": 0.22, "r²SCAN": 0.11}, "states": [{"charge": -2, "net_spin_μB": 2, "structure_in_HSE06": "A 4-fold site of Si is empty.", "relaxation_energy_eV": {"HSE06": 0.13, "DD-r²SCAN": 0.12, "HISS": 0.18, "r²SCAN": 0.08}, "phonon_energy_meV": {"HSE06": 14, "DD-r²SCAN": 14, "HISS": 13, "r²SCAN": 13}, "Huang_Rhys_factor": {"HSE06": 9.2, "DD-r²SCAN": 8.8, "HISS": 15.0, "r²SCAN": 6.1}}, {"charge": -3, "net_spin_μB": 1, "structure_in_HSE06": "A 4-fold site of Si is empty.", "relaxation_energy_eV": {"HSE06": 0.14, "DD-r²SCAN": 0.13, "HISS": 0.18, "r²SCAN": 0.07}, "phonon_energy_meV": {"HSE06": 14, "DD-r²SCAN": 14, "HISS": 13, "r²SCAN": 14}, "Huang_Rhys_factor": {"HSE06": 9.8, "DD-r²SCAN": 9.2, "HISS": 14.0, "r²SCAN": 4.5}}], "electron_capture": {"reaction": "v_Si(-2) + e⁻ → v_Si(-3)", "centre": "repulsive", "energy_released_eV": {"HSE06": 0.03, "DD-r²SCAN": 0.02, "HISS": -0.02, "r²SCAN": -0.12}, "barrier_rests_on_an_extended_curve_in": "r²SCAN", "barrier_on_the_curves_eV": {"HSE06": 0.02, "DD-r²SCAN": 0.02, "HISS": 0.06, "r²SCAN": 0.12}, "Marcus's_barrier_eV": {"HSE06": 0.02, "DD-r²SCAN": 0.02, "HISS": 0.05, "r²SCAN": 0.12}, "absorbed_light_that_frees_the_carrier_eV": {"HSE06": 0.15, "DD-r²SCAN": 0.14, "HISS": 0.17}, "direct_multiphonon_cross_section_at_300_K_cm²": {"HSE06": 1.2e-18, "DD-r²SCAN": 9.6e-19, "HISS": 3.4e-19}, "its_range_among_the_hybrids_in_decades": 0.5, "in_HSE06": {"coupling_eV_per_u½Å": 0.0066, "coupling_taken_at": "v_Si(-3)", "Sommerfeld_factor_at_300_K": 0.0029, "coefficient_at_300_K_cm³_per_s": 2.5e-11, "cross_section_cm²": {"150 K": 1.4e-19, "450 K": 2.8e-18}, "its_activation_energy_near_300_K_eV": 0.06}}, "hole_capture": {"reaction": "v_Si(-3) + h⁺ → v_Si(-2)", "centre": "attractive", "energy_released_eV": {"HSE06": 1.06, "DD-r²SCAN": 1.08, "HISS": 1.37, "r²SCAN": 0.89}, "barrier_rests_on_an_extended_curve_in": "HSE06, DD-r²SCAN, HISS and r²SCAN", "barrier_on_the_curves_eV": {"HSE06": 2.38, "DD-r²SCAN": 2.3, "HISS": "over 2.5", "r²SCAN": "over 2.5"}, "Marcus's_barrier_eV": {"HSE06": 1.65, "DD-r²SCAN": 1.76, "HISS": 1.96, "r²SCAN": 2.25}, "emitted_light_eV": {"HSE06": 0.94, "DD-r²SCAN": 0.95, "HISS": 1.19}, "its_width_at_0_K_eV": {"HSE06": 0.09, "DD-r²SCAN": 0.09}, "doubts_on_the_cross_section": "In HSE06 the capture releases over three times its relaxation energy, where one vibration gives far too little, and other routes usually take over. An attractive centre often captures much faster through its hydrogen-like states.", "direct_multiphonon_cross_section_at_300_K_cm²": {"HSE06": "under 1e-24", "DD-r²SCAN": "under 1e-24", "HISS": "under 1e-24", "r²SCAN": "under 1e-24"}, "in_HSE06": {"coupling_eV_per_u½Å": 0.016, "coupling_taken_at": "v_Si(-2)", "Sommerfeld_factor_at_300_K": 16.0}}, "agreement_between_methods": {"the_level_lies": {"in the gap's upper half": "HSE06 and DD-r²SCAN", "outside the gap": "HISS and r²SCAN"}, "the_lower_barrier_on_the_curves_is": {"the electron's": "HSE06, DD-r²SCAN, HISS and r²SCAN"}, "the_electron's_capture_is": {"not inverted": "HSE06, DD-r²SCAN, HISS and r²SCAN"}, "the_hole's_capture_is": {"inverted": "HSE06, DD-r²SCAN, HISS and r²SCAN"}, "range_of_λ_among_the_hybrids_as_percent_of_its_mean": 36}, "atoms_in_HSE06": {"orbital_that_takes_the_carrier": "By Löwdin's projections at x = 0.5 and one k-point, which can make like atoms differ, it has 22% on Ge4 (mostly p), 22% on Ge1 (mostly p), 5% on Si1 (mostly p) and 5% on Si2 (mostly p), and 11% on the half of the atoms that is furthest from the defect.", "bonds_and_near_distances_that_change_most_Å_from_-2_to_-3": ["Ge4–Ge2 3.462 → 3.335", "Ge1–Ge3 3.462 → 3.336", "Ge4–Ge3 3.463 → 3.338", "Ge1–Si1 2.470 → 2.438", "Ge4–Si2 2.469 → 2.438", "Ge6–Si2 2.432 → 2.401", "Si1–Ge5 2.432 → 2.401", "Ge6–Si3 2.420 → 2.400", "Ge5–Si4 2.420 → 2.400"], "shortest_distances_between_a_vacancy's_neighbours_Å": ["Ge–Ge 3.26 → 3.17 (3.92 in the perfect crystal)", "Ge–Ge 3.26 → 3.30 (3.92 in the perfect crystal)", "Ge–Ge 3.46 → 3.34 (3.92 in the perfect crystal)", "Ge–Ge 3.46 → 3.34 (3.92 in the perfect crystal)", "Ge–Ge 3.46 → 3.34 (3.92 in the perfect crystal)", "Ge–Ge 3.46 → 3.34 (3.92 in the perfect crystal)"], "columns": "atom | place at x = 0, in Å from the defect's middle | move to x = 1, in Å | moments at x = 0 and 1, in μB", "nearest_atoms": ["Ge1 | 1.29 -1.15 1.15 | -0.13 -0.01 0.01 | 0.21 0.02", "Ge2 | -1.29 -1.15 -1.15 | 0.03 0.03 0.03 | 0.21 0.18", "Ge3 | -1.29 1.16 1.15 | 0.03 -0.03 -0.03 | 0.22 0.19", "Ge4 | 1.29 1.16 -1.16 | -0.13 0.01 -0.01 | 0.22 0.02", "Si1 | 0.05 -2.66 2.66 | 0.04 -0.05 0.05 | 0.06 0.00", "Si2 | 0.04 2.66 -2.66 | 0.04 0.05 -0.05 | 0.06 0.00", "Ge5 | 1.37 -4.11 4.11 | 0.00 -0.04 0.04 | 0.03 0.00", "Ge6 | 1.37 4.11 -4.11 | 0.00 0.04 -0.04 | 0.03 0.00", "Si3 | 0.01 5.52 -5.52 | 0.00 0.02 -0.02 | 0.02 0.00", "Si4 | 0.01 -5.52 5.52 | 0.00 -0.02 0.02 | 0.02 0.00"]}, "curves_in_HSE06": {"columns": "x | Q in u½Å | the cell's energy in eV above its own minimum, of v_Si(-2) | of v_Si(-3). Brackets mark a point that the curve leaves out, as one charge's electrons are changing their state there or before it, and a dash one that wasn't obtained.", "points": ["-4.50 | -10.99 | 2.532 | –", "-3.22 | -7.85 | 1.379 | –", "-2.09 | -5.11 | 0.597 | –", "-1.03 | -2.51 | 0.144 | (0.307)", "0.00 | 0.00 | 0.000 | 0.137", "0.25 | 0.61 | 0.008 | 0.077", "0.50 | 1.22 | 0.033 | 0.034", "0.75 | 1.83 | 0.073 | 0.009", "1.00 | 2.44 | 0.126 | 0.000", "2.00 | 4.87 | (0.359) | 0.143", "3.04 | 7.41 | – | 0.605", "4.09 | 9.98 | – | 1.404", "5.18 | 12.65 | – | 2.602"]}, "host_crystal": {"primitive_cell_Å": ["2.7734 -2.7734 0.0000", "-2.7734 0.0000 -2.7734", "2.7734 2.7734 0.0000"], "supercell_matrix": [[3, 6, 3], [3, 0, 3], [3, 0, -3]], "nearest_image_Å": 16.6, "means_over_directions_in_HSE06": {"optical_permittivity": 12.37, "static_permittivity": 12.4}, "masses_of_one_band_and_valley_in_HSE06": {"electron": {"density_of_states": 0.33, "harmonic_mean": 0.26}, "hole": {"density_of_states": 0.46, "harmonic_mean": 0.16}}}, "notes_on_the_results": {"notes_with_values_in_HSE06_unless_they_name_another_method": ["v_Si(-2) has parallel spins that are shared among several atoms, which a hybrid's single determinant may favour too much.", "In the search for starts v_Si(-2) had another spin within 0.1 eV, so its spin is undecided.", "In HISS and r²SCAN the level lies outside the gap, so one of the two charges would give up its carrier to a band.", "In HISS and r²SCAN the carrier changes its orbital on the defect between the minima. The curves keep to one orbital, so barriers beyond that change are less sure."]}, "run_times": ["HSE06 relaxation and search for lower electronic states in our DFT code, 3 runs (215 atoms): 36 to 68 s each on one H200.", "HSE06 in our DFT code: both charges' relaxations, the points of both curves, and the searches for lower electronic states (215 atoms): 392 s on one H200.", "HSE06 relaxation of the perfect supercell, and band edges in the primitive cell, in our DFT code (216 atoms): 20 s on one H200.", "HSE06 electron–phonon couplings with the band edges in our DFT code (215 atoms): 367 s on one H200.", "DD-r²SCAN in our DFT code: both charges' relaxations, the points of both curves, and the searches for lower electronic states (215 atoms): 554 s on one H200.", "DD-r²SCAN relaxation of the perfect supercell, and band edges in the primitive cell, in our DFT code (216 atoms): 28 s on one H200.", "HISS in our DFT code: both charges' relaxations, the points of both curves, and the searches for lower electronic states (215 atoms): 488 s on one H200.", "HISS relaxation of the perfect supercell, and band edges in the primitive cell, in our DFT code (216 atoms): 24 s on one H200.", "r²SCAN in our DFT code: both charges' relaxations, the points of both curves, and the searches for lower electronic states (215 atoms): 3,005 s on 32 vCPUs (AMD EPYC).", "r²SCAN relaxation of the perfect supercell, and band edges in the primitive cell, in our DFT code (216 atoms): 45 s on 32 vCPUs (AMD EPYC)."]}